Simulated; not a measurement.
{"formula": "LiAg2US4", "space_group": "P2/m", "property": "magnetic ordering temperature, exchange couplings and magnons", "method": {"name": "r²SCAN fit to collinear orders' energies, with a classical Monte Carlo", "program": "The DFT code and UppASD 6.0.2", "known_error": "Our tests had too few crystals with such spins to give its error."}, "notes": ["The couplings are from the energies of collinear orders, with the relaxed crystal held. 20 runs were made, in cells of up to 32 atoms. The k-meshes have 36 to 64 points.", "The Curie–Weiss temperature is much rougher than an ordering temperature, and can have the wrong sign where couplings compete.", "With the same couplings, quantum spins S would have mean-field and Curie–Weiss temperatures (S + 1)/S times as large as these classical ones.", "The remaining notes are on the crystal's structure and ground state.", "A partly filled 5f shell has several states in r²SCAN, and a calculation can end in one that is up to 0.1 eV per atom above the lowest, with another gap and another ranking of the magnetic orders.", "The ground state's moments on uranium are the spins alone, without the orbital moments that spin–orbit coupling brings. The real moments on uranium, and their order, may be quite different, or they may vanish.", "r²SCAN puts the filled 5f levels of uranium too high and the empty ones too low, so the real gap may be much wider than r²SCAN's.", "The ground state's two gaps alone don't show whether spin–orbit coupling has inverted the bands.", "With spin–orbit coupling a gap in r²SCAN is usually too narrow, unless the bands are inverted, so it needn't be nearer the real one than the gap without.", "r²SCAN can choose the wrong magnetic order, or give one to a crystal that really has none."], "values": {"neel_temperature_K": null}, "structure": {"cell": {"a": 6.313, "b": 4.037, "c": 6.53, "beta": 107.36}, "sites": [["Li", "1a", 0, 0, 0], ["Ag", "1e", 0.5, 0.5, 0], ["Ag", "1g", 0.5, 0, 0.5], ["U", "1f", 0, 0.5, 0.5], ["S", "2m", 0.2289, 0, 0.7387], ["S", "2n", 0.2373, 0.5, 0.2449]], "relaxed_in": "r²SCAN", "starting_structure": "a calculated one from the Alexandria database"}, "ground_state": {"method": "r²SCAN", "program": "dft", "energy_above_hull_meV_per_atom": 25, "magnetic_order": "antiferromagnetic"}, "notes_on_the_results": {"notes": ["Because of the f moments of U, none of the figures below is given as a value.", "They are fitted to E = −Σ J e·e over pairs of unit vectors, so a positive J favours parallel spins. There are 7 couplings, out to 8.1 Å, which take in those of longer bonds. Of the couplings, 4 are too small to tell from none, and taken as none. The fit misses the energies by 0.33 meV per spin, where those energies span 15 meV per spin. So large a misfit could hide weak couplings that matter, so the results are rough. The spins are U 1.0 μB, as their shares of the net moment when all are parallel. Spin–orbit coupling is left out, and the functional describes the f moments of U badly, so what follows may be far from the truth.", "The chief couplings in meV, each with the first atom's number of such neighbours and how their spins lie: U–U −1.22 (2 at 4.04 Å, opposed), −1.45 (4 at 7.49 Å, opposed), −1.51 (4 at 7.68 Å, opposed).", "All of one atom's couplings add up to: U +14.3 meV. In such a sum each counts as positive where it favours this order. In the model, parallel spins lie 14 meV per spin above this order, with the structure held.", "In the model this order is stable against every small turn, so no spiral, canting or other order lies lower.", "In a classical Monte Carlo (UppASD) it orders at 45 K, against 55 K in mean field. The Curie–Weiss temperature is −55 K for these classical spins.", "Magnons, by UppASD's linear spin-wave theory without anisotropy: their band is 29 meV wide, and long waves travel at 20 km/s in the fastest direction and 15 in the slowest."]}, "run_times": {"this_property": ["r²SCAN single point, 20 runs (spin-polarised): from 6 s (16 atoms, 64 k-points) to 42 s (32 atoms, 36 k-points) on 16 vCPUs, summing to 4.8 min.", "UppASD, classical Heisenberg Monte Carlo temperature scan with the model's ground state and spin waves (2 spins and 10 couplings per cell, supercells of some thousands of spins): 20 s on 16 vCPUs (AMD EPYC).", "Together these used 83 vCPU-minutes."]}}